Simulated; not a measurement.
{"formula": "Sc3AgN", "space_group": "P4/mbm", "property": "magnetic ground state among collinear orders", "method": {"name": "r²SCAN", "program": "dft", "known_error": "On metals with no moment on V to Ni or in an f shell in our tests, it told rightly whether a magnet has a net moment or is an antiferromagnet in 4 of 7, gave moments to 7 of 18 that have no magnetic order, and made weak magnets' moments several times too large. Its competing phases and elements may have used any of our builds. Put on one zero, their energies agreed within 0.13 meV per atom in nine of ten, but about one magnetic run in fifty ended in another state."}, "notes": ["The moments are spins alone, and a site's is that within a sphere whose radius is about 0.4 of its atom's shortest bond.", "A label such as Sc1 counts that element's sites, in the structure's order."], "caution": "Some of these results are doubtful; see the notes after them.", "values": {"magnetic_order": "ferromagnetic", "kind_of_order_is_decided_in_this_method": false, "net_moment_μB_per_formula_unit": 1.02, "magnetisation_T": 0.14, "site_moments_μB": {"Sc1": 0.13, "Sc2": 0.11, "Ag": 0.06}, "spin_polarisation_at_fermi_level_percent": -62, "list_of_orders": [{"order": "parallel spins", "energy_meV_per_magnetic_atom": 0}, {"order": "no moments", "energy_meV_per_magnetic_atom": 11.5}]}, "structure": {"cell": {"a": 6.22, "c": 4.457}, "sites": [["Sc", "2a", 0, 0, 0], ["Sc", "4h", 0.2216, 0.7216, 0.5], ["Ag", "2d", 0, 0.5, 0], ["N", "2b", 0, 0, 0.5]], "relaxed_in": "r²SCAN", "starting_structure": "a calculated one from the Alexandria database"}, "ground_state": {"method": "r²SCAN", "program": "dft", "energy_above_hull_meV_per_atom": 23}, "notes_on_the_results": {"notes": ["By their coarse meshes of k-points, the list's energies can be several meV off.", "The polarisation is averaged over about 0.1 eV, and is negative since it favours the minority spin.", "The crystal lies 23 meV per atom above another structure of this formula, one from OQMD in space group C2/m.", "The magnetic order is undecided, since the lowest states are too close to rank with confidence. One of them has no moments, and the values are for another. The pairs that N bridges at over 140° are Sc–N–Sc at 4.43 Å (180°) and 4.46 Å (180°). DFT often gives a metal weak moments that the real one lacks, so this one's may not be real.", "This is the lowest state found from eight collinear starts. The list's distances and energies, per Sc, are from rougher runs with fewer k-points, on the structure relaxed from parallel spins. With the two compared states relaxed and with the full k-points, the best other state lies 1.8 meV per Sc higher."]}}